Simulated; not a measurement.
{"formula": "Sr2InGa3", "space_group": "Fmmm", "property": "electric field gradients and quadrupole couplings", "method": {"name": "r²SCAN", "program": "dft", "known_error": "In our tests on 74 crystals, 83 quadrupole couplings of various elements lay typically 10% from the measured ones, and within 25% four times in five, though small ones can be far off."}, "notes": ["The gradients are for atoms at rest. Vzz is the tensor's principal value of largest size. A coupling is the size of eQVzz/h, for the isotope's tabulated quadrupole moment Q (Stone, IAEA, INDC(NDS)-0833, 2021). A site's number counts its element's sites in the structure's order.", "Spin–orbit coupling is left out, which can move the gradients at and beside In. In our tests it moved some heavy elements' by next to nothing, and Bi's in Bi₂Se₃ by over half."], "caution": "Some of these results are doubtful; see the notes after them.", "structure": {"cell": {"a": 8.885, "b": 9.63, "c": 15.421}, "sites": [["Sr", "8f", 0.25, 0.25, 0.25], ["Sr", "8h", 0, 0.2503, 0], ["In", "8i", 0, 0, 0.1666], ["Ga", "8i", 0, 0, 0.3389], ["Ga", "16n", 0.2417, 0, 0.4196]], "relaxed_in": "r²SCAN", "starting_structure": "a calculated one from the Alexandria database"}, "values": {"sites": {"Sr1": {"Vzz_1e21_V_per_m2": 0.48, "asymmetry": 0.19, "isotope": "87Sr", "quadrupole_coupling_size_MHz": 3.56, "highest_NQR_line_MHz": 0.592}, "Sr2": {"Vzz_1e21_V_per_m2": 0.56, "asymmetry": 0.65, "isotope": "87Sr", "quadrupole_coupling_size_MHz": 4.15, "highest_NQR_line_MHz": 0.668}, "In": {"Vzz_1e21_V_per_m2": 4.99, "asymmetry": 0.01, "isotope": "115In", "quadrupole_coupling_size_MHz": 93.2, "highest_NQR_line_MHz": 15.5}, "Ga1": {"Vzz_1e21_V_per_m2": 4.03, "asymmetry": 0.36, "Vzz_axis": "along b", "isotope": "69Ga", "quadrupole_coupling_size_MHz": 16.7, "highest_NQR_line_MHz": 8.52}, "Ga2": {"Vzz_1e21_V_per_m2": 3.96, "asymmetry": 0.39, "Vzz_axis": "along b", "isotope": "69Ga", "quadrupole_coupling_size_MHz": 16.4, "highest_NQR_line_MHz": 8.38}}}, "ground_state": {"method": "r²SCAN", "program": "dft", "energy_above_hull_meV_per_atom": 37, "magnetic_order": "none"}, "notes_on_the_results": {"notes": ["By Löwdin's projections, Ga1's p orbital along the axis of Vzz holds 0.80 electrons, and the two across it 0.76 each on average; Ga2's p orbital along the axis of Vzz holds 0.81 electrons, and the two across it 0.76 each on average. These counts move charge from anions to cations, so they compare only between sites with like neighbours, and to about 0.03 electron. In our tests an imbalance of under 0.2 electron followed the gradient poorly.", "At Sr1, Sr2 and In, a coarser mesh of k-points may change the gradient by up to a quarter, or by 0.04 × 10²¹ V/m² where it is small."]}, "run_times": {"this_property": ["r²SCAN single point with electric field gradients, 2 runs (12 atoms): 12 s (288 k-points) and 19 s (600 k-points) on 16 vCPUs (AMD EPYC).", "r²SCAN single point (12 atoms, 288 k-points): 18 s on 16 vCPUs (AMD EPYC).", "Together these used 13 vCPU-minutes."]}}